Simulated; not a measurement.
{"material": "amorphous SiO₂/largely crystalline HfO₂ with an oxide layer of 75% Al and 25% Y", "family": "dipole layers between amorphous silica and largely crystalline hafnia", "design": {"dopant": "Al", "codopant": "Y", "share": 25}, "added_cations_1e14_per_cm2": {"Al": 5.44, "Y": 1.81}, "method": "Learned potentials made this structure. NEP89 quenched the two films, and PET-MAD relaxed them, and then, with every mass set to 25 u, melted the middle of the stack at 5000 K, held it at 3200 K for 4.5 ps, cooled it to 1400 K in 9 ps and then to 100 K, and relaxed it. r²SCAN at 500 eV (PAW, Γ point, dipole correction) then relaxed it for up to 12 steps, towards 0.12 eV/Å. Atoms tagged 0 stayed where the potentials put them, and those tagged 2 moved as one body. The undoped stacks' and crystalline oxides' values were calculated beforehand in the DFT code, with the same PAW files. A threshold shift is the vacuum step of a blank, which is the same stack with a layer of HfO₂, less this stack's.", "check_against_measurements": "This method missed its check: for six elements, differences between mean shifts were 0.32 V off, where 0.25 was allowed and predicting no change gives 0.44. That supports a large change's direction, and not its size. The other quantities are unchecked. Measured with Al alone, in other stacks: +40 mV for each 10¹⁴/cm² (Suarez-Segovia et al., IEEE Electron Device Letters), and +0.12 V for 0.56 nm of its oxide (Zheng et al., IEEE Transactions on Electron Devices, 2022). Measured with Y alone, in other stacks: −0.14 V for 0.1 nm of its oxide, and −0.22 V for 0.7 nm (Zheng et al., IEEE Transactions on Electron Devices, 2022).", "limits": "There is no silicon channel, gate metal or fixed charge, and the layer was put at the interface by hand. The potentials have no explicit long-range electrostatics. PET-MAD's energies favour large dipoles more than r²SCAN's do, so it probably exaggerates differences between layers. The slab's free faces can set its gap. The melt's height is fixed by an assumed volume for each oxide, which the added thickness mostly repeats.", "note": "This is one small glass. Its step scatters from glass to glass by 0.6 to 1.2 V, depending on the layer, so only the mean of many is a prediction. A state's shares are as the DFT code divides it among the atoms, and another division would give other shares.", "zero_of_the_shifts": "The blank only adds HfO₂ to HfO₂, which should shift nothing, yet its vacuum step lies 0.26 ± 0.05 V from that of the stack with no layer, for an unknown cause. So the zero of these shifts is unsure by about that much, and those from the blank were mostly more negative than the measured ones. This layer's mean shift is negative from the blank and positive from the stack with no layer, so the calculation doesn't show which way it moves a threshold.", "threshold_shift_of_all_cells_V": {"mean": -0.074, "standard_error": 0.081, "cells": 128, "mean_from_the_stack_with_no_layer": 0.19}, "r2SCAN": {"vacuum_step_hafnia_less_silica_eV": -0.221, "slab_gap_eV": 3.852, "highest_filled_state_shares": {"Si": 0.0, "O": 0.96, "Hf": 0.04, "Al": 0.0, "Y": 0.0}, "lowest_empty_state_shares": {"Si": 0.08, "O": 0.59, "Hf": 0.25, "Al": 0.05, "Y": 0.02}, "threshold_shift_V": -1.711, "largest_force_left_eV_per_angstrom": 0.06, "dopants": {"Al": {"effective_coordination_number": 4.31, "oxygen_bond_angstrom": 1.798, "share_of_its_oxygens_on_Si": 0.35, "share_of_its_oxygens_on_Hf": 0.61}, "Y": {"effective_coordination_number": 5.28, "oxygen_bond_angstrom": 2.238, "share_of_its_oxygens_on_Si": 0.36, "share_of_its_oxygens_on_Hf": 0.64}}, "Si_O_Si_bridges": 42, "oxygens_on_one_Si": 12, "O_O_bonds": 0}, "structure_from_the_learned_potentials": {"cell_angstrom": [10.5, 10.5, 29.0], "elements": "Si O O O O Si Si O O O Si O Si O O Si Si O Si Si O O O O O O O Si O O Si O O O O O O O Si O Si Si O O Si O Si O O O O Si O O O O Si O O O Si O O Si O O Si O O Si Si Si O Hf Hf O O O O O O O O Hf O Hf O O O O O Hf O Hf O Hf O O O O O Hf Hf O O Hf Hf O O O O O Hf Hf O O O O Hf Hf O O O O Hf Hf O O O O Hf Hf O O Hf Hf O Hf Hf O O O Hf O Al Al O O O O O Y O Al O O Al Al O O O O Y Al", "tags": "00000101101101110010101010110010110000110110010101101101111000011010010022122212111111222121212112212111221211122211112212211211122222211221221111111111111111111111", "positions_angstrom": [[2.89, 8.423, 5.957], [7.888, 6.806, 6.305], [8.286, 2.009, 7.283], [9.665, 8.575, 5.809], [4.387, 8.602, 5.381], [8.962, 1.988, 12.487], [6.776, 9.222, 8.838], [4.102, 3.353, 10.018], [2.484, 6.272, 11.733], [8.072, 8.752, 7.974], [9.815, 10.3, 14.295], [0.052, 5.386, 10.439], [1.938, 3.24, 7.024], [7.166, 10.467, 9.748], [9.41, 9.234, 12.938], [9.225, 6.211, 9.992], [1.843, 8.073, 8.498], [3.144, 2.26, 6.544], [10.261, 8.831, 11.563], [1.388, 6.0, 6.498], [6.295, 2.228, 10.652], [4.971, 0.527, 5.792], [1.129, 8.308, 12.32], [1.742, 9.541, 5.599], [7.872, 5.895, 10.823], [8.966, 5.626, 8.493], [9.64, 7.76, 10.506], [5.86, 5.072, 15.955], [0.643, 9.047, 7.957], [0.4, 2.81, 6.72], [0.364, 1.174, 10.286], [2.182, 4.626, 6.261], [3.836, 8.444, 12.302], [8.326, 3.39, 12.781], [7.006, 9.18, 5.546], [5.868, 2.868, 6.236], [1.496, 6.551, 8.03], [10.315, 5.756, 6.201], [2.548, 7.937, 11.578], [6.351, 7.916, 9.809], [8.16, 8.385, 6.38], [6.638, 0.727, 11.094], [7.883, 0.818, 12.117], [10.125, 0.452, 6.329], [8.85, 5.644, 6.87], [1.948, 1.581, 10.335], [0.329, 9.528, 6.419], [2.271, 8.245, 10.025], [4.987, 1.571, 8.295], [10.034, 2.143, 11.261], [2.402, 5.828, 17.207], [9.874, 1.693, 7.301], [0.16, 10.156, 10.782], [5.349, 0.048, 11.677], [2.157, 7.042, 5.521], [7.181, 7.816, 12.31], [6.586, 6.942, 11.119], [1.939, 3.946, 11.377], [8.55, 9.792, 15.169], [5.635, 9.435, 7.711], [4.702, 1.822, 6.703], [6.578, 3.609, 8.597], [3.113, 8.473, 7.574], [1.095, 5.313, 11.645], [0.255, 5.848, 12.954], [1.97, 3.516, 8.609], [2.508, 3.087, 10.074], [10.328, 1.296, 8.786], [8.047, 4.34, 6.406], [5.468, 2.713, 9.385], [7.188, 3.207, 7.128], [5.518, 9.542, 6.098], [3.559, 2.049, 21.791], [0.058, 0.578, 23.184], [8.969, 7.729, 16.559], [7.054, 2.048, 21.796], [5.304, 4.536, 23.561], [5.31, 6.977, 23.612], [5.178, 9.999, 18.055], [5.31, 9.785, 23.557], [9.917, 1.06, 18.665], [2.368, 3.085, 16.467], [4.96, 5.779, 14.704], [3.61, 9.446, 19.234], [5.242, 3.66, 16.406], [0.108, 4.263, 19.542], [0.056, 4.576, 21.604], [0.053, 7.3, 21.799], [0.064, 9.827, 21.6], [7.074, 1.1, 18.827], [1.811, 9.782, 23.555], [2.658, 9.744, 15.484], [3.556, 4.577, 21.605], [1.264, 7.286, 18.132], [0.056, 2.051, 21.798], [3.836, 6.946, 16.204], [2.548, 7.784, 14.724], [3.557, 7.297, 21.801], [8.804, 4.536, 23.559], [7.479, 8.881, 17.469], [7.061, 7.296, 21.792], [2.758, 2.119, 18.291], [6.183, 9.839, 16.204], [2.951, 8.374, 17.551], [1.811, 1.724, 23.607], [3.559, 0.578, 23.182], [1.149, 4.557, 16.083], [8.803, 6.98, 23.619], [7.761, 3.094, 17.468], [3.004, 0.725, 16.692], [8.912, 3.269, 19.97], [3.563, 9.822, 21.6], [7.057, 5.83, 23.188], [8.805, 3.166, 22.086], [4.623, 2.366, 18.599], [2.282, 5.248, 14.418], [9.837, 4.351, 15.186], [5.504, 6.226, 17.036], [7.056, 0.58, 23.186], [8.806, 8.416, 22.084], [5.308, 8.583, 20.02], [1.804, 4.532, 23.56], [8.811, 9.789, 23.552], [4.307, 3.371, 13.316], [4.055, 5.184, 12.998], [1.806, 8.413, 22.083], [8.812, 9.038, 19.914], [10.452, 8.75, 17.743], [1.777, 3.227, 19.755], [5.304, 1.729, 23.614], [5.306, 3.168, 22.086], [5.31, 8.414, 22.085], [1.8, 6.974, 23.613], [7.057, 9.826, 21.603], [0.052, 5.828, 23.189], [6.927, 9.65, 19.353], [0.373, 6.15, 19.364], [1.808, 3.166, 22.084], [3.554, 5.828, 23.191], [8.272, 7.3, 14.71], [8.805, 1.729, 23.613], [7.058, 4.574, 21.604], [0.1, 9.95, 19.456], [2.182, 0.413, 19.236], [8.718, 4.415, 16.67], [8.53, 2.096, 18.734], [5.911, 1.269, 16.101], [4.574, 8.763, 15.761], [3.67, 0.201, 14.067], [10.336, 3.96, 17.573], [7.348, 4.808, 15.447], [4.067, 2.21, 15.138], [5.388, 5.983, 11.676], [4.792, 9.729, 13.062], [1.767, 8.452, 19.829], [8.641, 6.06, 17.378], [7.74, 8.667, 13.711], [1.222, 6.738, 14.288], [9.771, 1.307, 13.748], [6.237, 9.518, 14.093], [0.361, 6.802, 15.868], [0.734, 9.95, 14.905], [8.566, 5.268, 13.65], [6.077, 2.347, 17.547]]}, "structure_after_r2SCAN": {"cell_angstrom": [10.5, 10.5, 29.0], "elements": "Si O O O O Si Si O O O Si O Si O O Si Si O Si Si O O O O O O O Si O O Si O O O O O O O Si O Si Si O O Si O Si O O O O Si O O O O Si O O O Si O O Si O O Si O O Si Si Si O Hf Hf O O O O O O O O Hf O Hf O O O O O Hf O Hf O Hf O O O O O Hf Hf O O Hf Hf O O O O O Hf Hf O O O O Hf Hf O O O O Hf Hf O O O O Hf Hf O O Hf Hf O Hf Hf O O O Hf O Al Al O O O O O Y O Al O O Al Al O O O O Y Al", "tags": "00000101101101110010101010110010110000110110010101101101111000011010010022122212111111222121212112212111221211122211112212211211122222211221221111111111111111111111", "positions_angstrom": [[2.89, 8.423, 5.957], [7.888, 6.806, 6.305], [8.286, 2.009, 7.283], [9.665, 8.575, 5.809], [4.387, 8.602, 5.381], [8.984, 1.874, 12.486], [6.776, 9.222, 8.838], [4.113, 3.338, 10.009], [2.48, 6.203, 11.613], [8.072, 8.752, 7.974], [9.84, 10.158, 14.266], [0.049, 5.259, 10.393], [1.938, 3.24, 7.024], [7.188, 10.472, 9.717], [9.439, 9.129, 12.884], [9.251, 6.153, 9.995], [1.843, 8.073, 8.498], [3.144, 2.26, 6.544], [10.326, 8.768, 11.531], [1.388, 6.0, 6.498], [6.302, 2.197, 10.654], [4.971, 0.527, 5.792], [1.201, 8.281, 12.283], [1.742, 9.541, 5.599], [7.9, 5.851, 10.827], [8.966, 5.626, 8.493], [9.716, 7.68, 10.486], [5.906, 4.836, 15.822], [0.643, 9.047, 7.957], [0.4, 2.81, 6.72], [0.39, 1.116, 10.27], [2.182, 4.626, 6.261], [3.927, 8.299, 12.217], [8.304, 3.263, 12.714], [7.006, 9.18, 5.546], [5.868, 2.868, 6.236], [1.496, 6.551, 8.03], [10.315, 5.756, 6.201], [2.596, 7.86, 11.536], [6.363, 7.879, 9.761], [8.16, 8.385, 6.38], [6.651, 0.691, 11.079], [7.9, 0.721, 12.093], [10.125, 0.452, 6.329], [8.85, 5.644, 6.87], [1.977, 1.524, 10.286], [0.329, 9.528, 6.419], [2.298, 8.243, 10.004], [4.987, 1.571, 8.295], [10.086, 2.053, 11.289], [2.484, 5.592, 16.968], [9.874, 1.693, 7.301], [0.188, 10.088, 10.723], [5.356, -0.017, 11.608], [2.157, 7.042, 5.521], [7.143, 7.786, 12.239], [6.572, 6.881, 11.068], [1.962, 3.872, 11.368], [8.564, 9.645, 15.114], [5.635, 9.435, 7.711], [4.702, 1.822, 6.703], [6.578, 3.609, 8.597], [3.113, 8.473, 7.574], [1.106, 5.242, 11.592], [0.243, 5.823, 12.857], [1.97, 3.516, 8.609], [2.524, 3.037, 10.052], [10.328, 1.296, 8.786], [8.047, 4.34, 6.406], [5.484, 2.699, 9.391], [7.188, 3.207, 7.128], [5.518, 9.542, 6.098], [3.617, 1.717, 21.604], [0.116, 0.246, 22.997], [8.979, 7.456, 16.48], [7.113, 1.716, 21.608], [5.362, 4.204, 23.373], [5.368, 6.645, 23.424], [5.204, 9.773, 17.94], [5.369, 9.453, 23.37], [9.98, 0.748, 18.455], [2.437, 2.844, 16.322], [4.965, 5.527, 14.591], [3.66, 9.177, 19.126], [5.287, 3.442, 16.3], [0.148, 3.976, 19.363], [0.114, 4.244, 21.416], [0.111, 6.968, 21.611], [0.122, 9.495, 21.412], [7.143, 0.808, 18.609], [1.869, 9.45, 23.367], [2.704, 9.514, 15.358], [3.614, 4.245, 21.418], [1.333, 7.014, 17.938], [0.115, 1.719, 21.61], [3.964, 6.771, 16.114], [2.626, 7.523, 14.612], [3.615, 6.965, 21.614], [8.863, 4.204, 23.372], [7.489, 8.582, 17.346], [7.119, 6.964, 21.605], [2.822, 1.848, 18.152], [6.238, 9.654, 16.119], [3.012, 8.146, 17.403], [1.869, 1.392, 23.42], [3.618, 0.246, 22.995], [1.204, 4.293, 15.925], [8.861, 6.648, 23.431], [7.826, 2.815, 17.273], [3.049, 0.484, 16.552], [8.966, 2.949, 19.772], [3.621, 9.49, 21.413], [7.115, 5.498, 23.0], [8.863, 2.834, 21.899], [4.681, 2.131, 18.475], [2.249, 4.975, 14.169], [9.883, 4.16, 15.001], [5.619, 6.01, 16.896], [7.114, 0.248, 22.999], [8.864, 8.084, 21.896], [5.37, 8.262, 19.834], [1.862, 4.2, 23.372], [8.869, 9.457, 23.364], [4.361, 3.182, 13.18], [4.044, 4.98, 12.883], [1.864, 8.081, 21.896], [8.868, 8.743, 19.735], [10.492, 8.462, 17.595], [1.806, 2.938, 19.574], [5.363, 1.397, 23.426], [5.364, 2.836, 21.898], [5.368, 8.082, 21.897], [1.859, 6.643, 23.426], [7.116, 9.494, 21.415], [0.11, 5.496, 23.002], [6.976, 9.366, 19.219], [0.465, 5.853, 19.152], [1.866, 2.834, 21.896], [3.612, 5.496, 23.003], [8.267, 7.15, 14.611], [8.863, 1.397, 23.426], [7.116, 4.242, 21.417], [0.157, 9.658, 19.292], [2.24, 0.144, 19.092], [8.771, 4.139, 16.482], [8.604, 1.794, 18.518], [5.924, 1.064, 15.967], [4.652, 8.571, 15.608], [3.668, 0.008, 13.942], [10.393, 3.664, 17.376], [7.381, 4.57, 15.284], [4.106, 1.999, 15.001], [5.394, 5.88, 11.58], [4.851, 9.595, 12.973], [1.822, 8.161, 19.656], [8.687, 5.76, 17.236], [7.767, 8.556, 13.65], [1.269, 6.52, 14.223], [9.792, 1.177, 13.741], [6.286, 9.442, 14.005], [0.404, 6.568, 15.776], [0.761, 9.753, 14.836], [8.584, 5.148, 13.533], [6.126, 2.115, 17.412]]}, "run_times": ["melt and quench of 2 cells with the learned potential PET-MAD, 64 runs (164 atoms): 2,008 to 5,995 s each on 4 vCPUs (AMD EPYC, Intel Xeon).", "r²SCAN relaxation, 128 runs (164 atoms): 88 to 833 s each on 16 vCPUs (AMD EPYC, Intel Xeon).", "HSE06 single point, 4 runs (164 atoms): 411 to 614 s each on 16 vCPUs (AMD EPYC)."]}